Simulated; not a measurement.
{"film": "RhSi", "face": "MnP-type RhSi(011)", "precursor": "RhCl3", "co_reactants": ["SiCl4", "H2"], "about": "A calculated cycle of thermal atomic layer deposition (ALD), in growth on one face of the film itself, so it says nothing of nucleation on another material. Its values are calculated, and use a measurement only where they say so. The precursor and the process may never have been tried, and volatility wasn't calculated. * marks an adsorbed species, (g) a gas and (s) a solid. Formulas show which atoms are joined, and no multiple bonds.", "caveat": "In rev-vdW-DF2's tests of this slab with Cl, CO and an adatom, a finer k-mesh than the energies' moved an energy of adsorption by up to 0.02 eV (1.2%), and more held layers by 0.05 eV (3.8%), where the percentages are of those energies' mean size. The film is taken to be this form of the crystal, though it may grow in another, or be amorphous.", "series": ["Thermal ALD on MnP-type RhSi(011) with SiCl4 and then H2, in which the metal's precursor changes", "Thermal ALD on MnP-type RhSi(011) from RhCl3, in which the co-reactant changes", "Thermal ALD from RhCl3 and SiCl4 and then H2, in which the film or its face changes"], "conditions": "RhCl3 at 10 Pa for 2 s, then SiCl4 at 100 Pa for 10 s, then H2 at 100 Pa for 10 s, each followed by 5 s in vacuum. Single RhCl3 units are in equilibrium with larger molecules, which are taken to land as such units with no barrier.", "method": {"slab": "The slab was cut from the crystal at rev-vdW-DF2's lattice (a = 5.570, b = 3.107, c = 6.393 Å), and is 7.0 Å thick, with its lowest 50% of atoms held and Si outermost. In rev-vdW-DF2 it had the lowest surface energy of 38 endings of 9 low-index faces that aren't polar, each in its smallest cell, at chemical potentials midway between those of the film's equilibria with its two neighbouring solids.", "dft": "Plane-wave PAW DFT in our DFT code. Each adsorbed fragment and each step was calculated alone on a slab about 11 to 14 Å wide. Learned potentials proposed poses and paths, and rev-vdW-DF2 gave the structures and the adsorbates' harmonic vibrations. r²SCAN+rVV10, optB88-vdW and RPBE are single points on those. optB88-vdW is close kin to rev-vdW-DF2, so their agreement shows little. RPBE has no dispersion, and can leave a molecule unbound on those structures, which acts as a false barrier to its landing, so its kinetics means little for bulky precursors.", "network": "The steps were listed by rule: the loss of each ligand, the scissions of small fragments, chosen transfers of H and of ligands, and the ways to volatile products. A step outside that list may be faster. A metal complex or silane that any of our cycles doses is taken only in the pose in which it lands, even where a step makes it on the face. Some have a form that is lower by 0.2 to about 2 eV, so such a step can be far too slow.", "rates": "Harmonic transition-state theory, on the adsorbates' own modes less a saddle's lowest, with those under 50 cm⁻¹ raised to that, and ideal gases with their full entropy. There's no tunnelling, and equivalent paths count once. Diffusion and a molecule's landing in its adsorbed state are assumed to have no barrier. An atom joins or leaves a solid, with no barrier, as a bare adatom. On a flat face a lone one usually lies well above the solid, so the last ligand may leave more easily at a real step or island. A metal atom can also do so with one of the face's O, as at a kink, and in a further run with one halogen. Either can give etching, which may or may not be real. Where DFT's layers of a compound film's own elements, or of Al or Zn, gather into islands, atoms also pass straight between those and the solids, which can speed etching as well as growth, though a step's values are a lone adatom's. Other atoms first have to leave theirs.", "simulation": "Our own mean-field rate equations, with 15 sites a nm² and nothing fitted to measurements, ran from the clean face for up to 100 cycles. Residues can go on building up for thousands, so even a growth that isn't marked as still changing may later fall, or stop. By-products never return, one with a metal, Si or B but no C or H leaves no faster than its vapour pressure in that functional allows (where it isn't also a reactant, and the calculated solids and 100 Pa of O2 can make it up; RPBE's is often many powers of ten above the others', and can give false etching), and the face keeps its structure. In a cycle, residues stay on top and block the face, and a solid that their chemical potentials favour is only noted. The precursor was also run by itself, on the steps that all its cycles on this face share, and once more with its metal's carbides, nitrides, oxides and phosphides free to grow and one atomic layer of the film within reach. Any carbon of its own can also become graphite, with no barrier, in a third such run, and in no other. In those three its own O, and its N except on a nitride, are crowded as its other fragments are. No other solid has a surface of its own, so the model can miss the growth of an oxide that ends a real window. The cycles ended sooner only where they repeated exactly, or were very slow to integrate. Any others are marked as still changing if their deposit varied by over 5% plus 0.005 atoms a nm² in the last 30, unless they swing. A swing's mean can depend on the time steps. The metal and each calculated compound of the film's two elements can grow, with no barrier to nucleation or to mixing, though a bare metal atom reaches a compound only through its pure solid, and one atomic layer of the earlier film can react in each cycle, or in the whole of a reactant's run by itself. Many windows rest on that depth. Si or B that nothing takes up stays adsorbed, so its dose limits itself by assumption. Bare foreign adatoms that are under 1e-20 a site name no solid, unless the face also holds islands of them, or bare carbon chains.", "crowding": "A fragment's binding weakens as in DFT's layers of it, or of one with the same two or more atoms other than H, and steeply beyond the densest, which a small cell can make too sharp for a large ligand. Any other, and NH3, is raised by the layer's spreading pressure times its van der Waals footprint, and if it's volatile by at most its binding. Any attraction in DFT's layers is left out, unless single atoms gather into islands. A gas with a calculated vapour pressure counts as volatile above 1e-4 Pa, a sharp switch that can itself start or stop the growth. Only this cycle's own layers lend their curves, so another cycle on this face may crowd the same fragment differently. A molecule that may lie on top of the layer takes almost no room, so one that evaporates slowly can pile up past a layer. A metal complex's saddle is raised as its reactants are, and any other by the mean of its two sides. There are no hydrogen bonds between unlike species, so NH3 and H2O are hindered too much. In 5678 of our rev-vdW-DF2 calculations of a fragment or a saddle in a layer of another, made after this rule was chosen, the mean rise was 0.52 eV, and 0.80 eV by this rule, whose mean error was 0.50 eV (77% of the rises' mean size). 40% of those layers were of O, CO, Cl or F, and 75% on pure metals. A full layer can jam, since a step's products need their whole size in it, which can give a false lack of growth. Growth can be very sensitive to those sizes: making one residue 7% smaller cut one cycle's a hundredfold, and giving fragments that differ only in H their own sizes, in place of one, moved some onsets by over 200 K, in several functionals alike. The model also assumes that H crowds only H, that bare metal atoms crowd only each other, that a co-reactant's own O, N, halogen, Si, B, Al or Zn species crowd only each other (but for O beside a halide or oxide precursor), and that all the rest crowd each other. In DFT's layers those groups do crowd each other. The assumption stands in for a real layer's defects and for reactions on top of it, so the groups' amounts can add up to more than a real face holds. One further run has a single group."}, "checks_against_measurements": ["This model missed our pass mark against published processes (70% of each outcome right, and temperatures within 50 K, better than guessing their median and 75% in order). So did an earlier version, whose cases guided its changes. It ran at its own doses, on flat faces, and is fitted to no case, but wasn't built blind to any. Growth counted, self-limited or not, at any temperature that the paper tried, unless one foreign solid stayed favoured. The figures are rev-vdW-DF2's. Its new cases are too few for a pass. Of 6 processes that grew the metal, it grew it in 3, but all of those are just old cases with one more dose. In 6 that grew an oxide or a nitride, it grew no metal, but nothing else either. For 7 precursors, its temperatures of decomposition were a mean 219 K from the published ones (42% of the absolute temperature; +162 K with its sign), or 120 K (23%; +40 K) if their carbon can become graphite, against 85 K for guessing their median. Many of the published ones are only upper bounds, and one is disputed. On the old cases, which are no test of the changes, it grew the metal in 19 of the 24 that did (RPBE in 4, and rev-vdW-DF2 in 2 if every adsorbate crowds every other), and wrongly in 3 of the 11 that didn't. It was off by 78 K (16%; +58 K) in 18 lowest reported temperatures of growth, against 47 K for guessing, and by 267 K (50%; +255 K) in 8 of decomposition, or 126 K (24%; +37 K) with graphite, against 86 K. Temperatures outside 50 to 650 °C count as those ends, and without graphite 9 of the 15 precursors didn't decompose below 650 °C. Most of the processes that grew the metal burn the ligands of Ru, Rh or Ir, and none confirms the model's growth from a chloride, or of a silicide or an aluminide.", "Against the tabulated enthalpies of 26 whole reactions of 12 precursors (halides, carbonyls and RuO₄), for each molecule of precursor, the mean absolute error was 1.57 eV (47% of the mean size) in rev-vdW-DF2, 1.59 (47%) in r²SCAN+rVV10, 1.94 (57%) in optB88-vdW and 1.76 (52%) in RPBE. Every one was too far uphill in every method, so the methods' spread doesn't show this error. VASP repeated three of them in all but RPBE, and was a further 0.05 to 0.36 eV uphill (2% to 13% of the error). In rev-vdW-DF2, 93 differences between them of over 0.3 eV (5.1 on average) were 15% off, and 95% had the right sign. So rev-vdW-DF2 missed our pass mark (0.5 eV and 15%). For 3 that burn two precursors' ligands, the mean absolute error was 5.53 eV (8.9% of the mean size) in rev-vdW-DF2, 4.46 (7.1%) in r²SCAN+rVV10, 5.67 (9.1%) in optB88-vdW and 4.88 (7.8%) in RPBE. So rev-vdW-DF2 missed our pass mark (the same).", "Against 15 barriers of small molecules on Ru, Rh, Ir and NiAl, derived from measurements (three are those of functionals that match molecular beams, one of them RPBE), the mean absolute error was 0.41 eV (46% of the mean size) in rev-vdW-DF2, 0.50 (55%) in r²SCAN+rVV10, 0.35 (39%) in optB88-vdW and 0.16 (18%) in RPBE. On average rev-vdW-DF2 put the 7 from the gas 0.56 eV (77%) too low, the 5 splittings on the surface 0.29 eV (31%) too low and the 3 recombinations 0.28 eV (22%) too high. In rev-vdW-DF2, 29 differences between them of over 0.2 eV (0.87 on average) were 58% off, and 86% had the right sign. So rev-vdW-DF2 missed our pass mark (0.2 eV and 25%, with differences under 50% off and 85% right in sign). RPBE met it. Trends between faces are barely tested. No measured case had a halogen, a precursor or a large ligand, or was on Mo or a silicide.", "Against 9 binding energies of H, O and small molecules on Ru, Rh and Ir, derived from measurements, the mean absolute error was 0.33 eV (29% of the mean size) in rev-vdW-DF2, 0.49 (43%) in r²SCAN+rVV10, 0.33 (29%) in optB88-vdW and 0.29 (25%) in RPBE. In rev-vdW-DF2, all of them were too strong. RPBE's error is mostly that of NH₃ and two alkanes, which it binds too weakly or not at all. In rev-vdW-DF2, 7 differences between them of over 0.2 eV (0.61 on average) were 25% off, and 100% had the right sign. So rev-vdW-DF2 missed our pass mark (0.2 eV and 25%, with differences under 50% off and 85% right in sign). Trends between faces are barely tested. No measured case had a halogen, a precursor or a large ligand, or was on Mo or a compound."], "this_network": {"fragments": 24, "steps": {"with a saddle": 27, "with no saddle on their lowest proposed path": 3, "with an estimated top": 2, "dropped, since a fragment of theirs falls apart by itself": 1}, "layers": 7}, "how_steps_are_given": "Each functional's list is the reaction energy and the barrier (electronic, in eV), and log10 of the rate constant per second at 200, 300 and 400 °C. All are for the bare face, and count from reactants that lie apart, so crowding changes them. A rate is the constant times each reactant's coverage, and a landing's is for one site at its dose's pressure. The bonds and the prefactor are rev-vdW-DF2's, and the prefactor goes with the electronic barrier at 300 °C. The lists of fastest steps rank only scissions, chosen transfers and desorption, and not additions or most other reverse steps, which may be faster.", "cycle": {"simulation": "rev-vdW-DF2's at 125 °C", "outcome": "self-limited growth, off the film's composition", "its last cycle's balance for each Rh atom, to two figures, without traces but with side reactions, which an endless supply of gas can make huge": "0.5 [RhCl3]2(g) + 1.4 H2(g) → Rh(s) + 0.15 Cl2(g) + 2.7 HCl(g)", "route": "One closed route along that cycle's net flows, for one unit of Rh. Others run beside it, so its net reaction needn't be the balance. On balance this route takes up no SiCl4.", "net": {"reaction": "1/2 [RhCl3]2(g) + 3/2 H2(g) → Rh(s) + 3 HCl(g)", "electronic energy, and free energy at 200, 300 and 400 °C with each gas at 1 bar, in eV": {"rev-vdW-DF2": [-1.7, -2.31, -2.44, -2.56], "r²SCAN+rVV10": [-1.63, -2.24, -2.37, -2.49], "optB88-vdW": [-1.5, -2.11, -2.24, -2.36], "RPBE": [-1.59, -2.21, -2.33, -2.46]}, "agreement": "The functionals agree on the sign at 300 °C, where they differ by up to 0.20 eV, or 9% of its mean size.", "by_other_methods": {"about": "Enthalpy at 298 K, partly from measurement. The gases and the solid's free atoms are in each method, in Gaussians, with rev-vdW-DF2's vibrations. The atoms condense by their elements' measured enthalpies of sublimation (CRC Handbook, 2000), and a compound forms from its elements in rev-vdW-DF2. It has no spin–orbit coupling, whose lowering of a heavy atom would put deposition further downhill. No rate or simulation uses it. Against the tabulated enthalpies of 12 reductions of gaseous halides and oxides by H₂, the mean absolute error was 0.46 eV (20% of the mean size) in ωB97M-V, 0.55 (23%) in ωB97M(2) and 0.35 (15%) in CCSD(T). So ωB97M-V missed our pass mark (0.5 eV and 15%). On the 26 reactions by which the slabs' methods were checked, the mean absolute error was 0.72 eV (21% of the mean size) in ωB97M-V, 0.85 (25%) in ωB97M(2) and 0.32 (9.4%) in CCSD(T). On the 3 that burn ligands, the mean absolute error was 1.68 eV (2.7% of the mean size) in ωB97M-V, 1.68 (2.7%) in ωB97M(2) and 0.32 (2.1%) in CCSD(T) (on the 1 that gave a value). No scored case had Rh or Ir.", "enthalpy_at_25_°C_eV": {"CCSD(T)": -2.5, "ωB97M-V": -2.6, "ωB97M(2)": -2.28}}}, "doses": [{"dose": "RhCl3", "sum": "1/2 [RhCl3]2(g) → Rh(s) + 3 Cl*", "steps": [{"step": "[RhCl3]2(g) → 2 RhCl3*", "times": "1/2", "rev-vdW-DF2": [-7.67, 0.0, 3.6, 3.5, 3.3], "r²SCAN+rVV10": [-7.98, 0.0, 3.6, 3.5, 3.4], "optB88-vdW": [-7.77, 0.0, 3.6, 3.5, 3.3], "RPBE": [-5.51, 0.0, 2.7, 0.6, -0.9]}, {"step": "RhCl3* → RhCl2* + Cl*, with no saddle by assumption", "note": "Many starts of RhCl3* fell apart as they relaxed on the learned potential PET-MAD, so the simulation lets it split and rejoin with no saddle, beside any path that has one. DFT didn't test that.", "reaction_energy_eV": {"rev-vdW-DF2": -0.86, "r²SCAN+rVV10": -0.88, "optB88-vdW": -0.82, "RPBE": -0.81}}, {"step": "RhCl2* → RhCl* + Cl*", "note": "Its lowest proposed path had no saddle. Any further barrier is the height of a pose on that path over the lowest one.", "rev-vdW-DF2": [-0.42, 0.0, 13.0, 13.1, 13.1], "r²SCAN+rVV10": [-0.45, 0.0, 13.0, 13.1, 13.1], "optB88-vdW": [-0.46, 0.0, 13.0, 13.1, 13.1], "RPBE": [-0.67, 0.0, 13.0, 13.1, 13.1], "log10_prefactor": 13.1}, {"step": "RhCl* → Rh* + Cl*", "rev-vdW-DF2": [0.05, 0.26, 9.7, 10.2, 10.5], "r²SCAN+rVV10": [0.08, 0.34, 8.9, 9.5, 10.0], "optB88-vdW": [0.02, 0.26, 9.7, 10.2, 10.5], "RPBE": [-0.12, 0.24, 10.0, 10.4, 10.7], "bonds_at_the_saddle": "Rh–Cl 2.38 Å", "log10_prefactor": 12.5}, {"step": "Rh* → Rh(s)", "reaction_energy_eV": {"rev-vdW-DF2": -0.7, "r²SCAN+rVV10": -0.77, "optB88-vdW": -0.65, "RPBE": -0.54}}]}, {"dose": "H2", "sum": "3/2 H2(g) + 3 Cl* → 3 HCl(g)", "steps": [{"step": "H2(g) → H2*", "times": "3/2", "rev-vdW-DF2": [-0.05, 0.0, 5.8, 5.7, 5.7], "r²SCAN+rVV10": [-0.05, 0.0, 5.8, 5.7, 5.7], "optB88-vdW": [-0.07, 0.0, 5.8, 5.7, 5.7], "RPBE": [0.01, 0.01, 5.8, 5.7, 5.7]}, {"step": "H2* → 2 H*", "times": "3/2", "note": "Its top is the highest of several saddles.", "rev-vdW-DF2": [-0.52, 0.21, 8.6, 8.8, 9.0], "r²SCAN+rVV10": [-0.69, 0.15, 9.3, 9.4, 9.5], "optB88-vdW": [-0.55, 0.32, 7.4, 7.8, 8.1], "RPBE": [-0.46, 0.39, 6.7, 7.3, 7.7], "bonds_at_the_saddle": "H–H 1.30 Å", "log10_prefactor": 10.7}, {"step": "Cl* + H* → HCl*", "times": "3", "rev-vdW-DF2": [1.31, 1.39, -1.0, 1.5, 3.3], "r²SCAN+rVV10": [1.46, 1.57, -2.9, -0.1, 1.9], "optB88-vdW": [1.38, 1.49, -2.1, 0.6, 2.5], "RPBE": [1.33, 1.46, -1.7, 0.9, 2.8], "bonds_at_the_saddle": "Cl–H 1.41 Å", "log10_prefactor": 13.8}, {"step": "HCl* → HCl(g)", "times": "3", "rev-vdW-DF2": [0.34, 0.34, 10.8, 11.3, 11.7], "r²SCAN+rVV10": [0.37, 0.37, 10.4, 11.0, 11.4], "optB88-vdW": [0.37, 0.37, 10.4, 11.0, 11.4], "RPBE": [-0.01, 0.0, 13.0, 13.1, 13.1], "log10_prefactor": 14.3}]}]}, "competing_reactions": {"fastest_steps_of_each_reactant_and_ligand": {"RhCl3*": [{"step": "RhCl3* → RhCl2* + Cl*, with no saddle by assumption", "values": "as above"}, {"step": "RhCl3* + Si* → RhCl2* + SiCl*", "rev-vdW-DF2": [-0.52, 0.21, 10.5, 10.9, 11.2], "r²SCAN+rVV10": [-0.53, 0.28, 9.8, 10.3, 10.6], "optB88-vdW": [-0.44, 0.24, 10.1, 10.6, 10.9], "RPBE": [-0.53, 0.28, 9.8, 10.3, 10.6], "bonds_at_the_saddle": "Rh–Cl 2.43 Å, Cl–Si 2.49 Å", "log10_prefactor": 12.7}, {"step": "RhCl3* → RhCl2* + Cl*", "rev-vdW-DF2": [-0.86, 8.8, 9.5, 10.1], "r²SCAN+rVV10": [-0.88, 0.46, 8.0, 8.9, 9.5], "optB88-vdW": [-0.82, 0.39, 8.7, 9.5, 10.0], "RPBE": [-0.81, 0.5, 7.6, 8.5, 9.2], "bonds_at_the_saddle": "Rh–Cl 4.15 Å", "log10_prefactor": 12.9}, {"step": "RhCl3* → RhCl3(g)", "rev-vdW-DF2": [4.79, 4.79, -32.0, -23.3, -17.2], "r²SCAN+rVV10": [4.97, 4.97, -33.8, -24.8, -18.5], "optB88-vdW": [4.83, 4.83, -32.4, -23.7, -17.5], "RPBE": [3.38, 3.38, -17.0, -10.9, -6.6], "log10_prefactor": 18.9}], "SiCl4*": [{"step": "SiCl4* → SiCl4(g)", "rev-vdW-DF2": [0.43, 0.43, 11.7, 12.3, 12.6], "r²SCAN+rVV10": [0.51, 0.51, 10.9, 11.6, 12.1], "optB88-vdW": [0.56, 0.56, 10.4, 11.2, 11.7], "RPBE": [-0.28, 0.0, 13.0, 13.1, 13.1], "log10_prefactor": 16.1}, {"step": "SiCl4* → SiCl3* + Cl*", "rev-vdW-DF2": [-1.37, 0.88, 3.3, 4.9, 6.0], "r²SCAN+rVV10": [-1.42, 1.02, 1.8, 3.7, 5.0], "optB88-vdW": [-1.32, 0.88, 3.3, 4.9, 6.0], "RPBE": [-0.91, 1.16, 0.3, 2.5, 4.0], "bonds_at_the_saddle": "Cl–Si 2.15 Å", "log10_prefactor": 12.6}], "H2*": [{"step": "H2* → H2(g)", "rev-vdW-DF2": [0.05, 0.05, 11.7, 11.7, 11.6], "r²SCAN+rVV10": [0.05, 0.05, 11.7, 11.7, 11.6], "optB88-vdW": [0.07, 0.07, 11.6, 11.5, 11.5], "RPBE": [-0.01, 0.0, 12.4, 12.3, 12.1], "log10_prefactor": 12.2}, {"step": "H2* → 2 H*", "values": "as above"}, {"step": "H2* + Cl* → HCl* + H*", "rev-vdW-DF2": [0.79, 1.01, -0.4, 1.3, 2.5], "r²SCAN+rVV10": [0.77, 1.01, -0.4, 1.3, 2.5], "optB88-vdW": [0.82, 1.09, -1.3, 0.6, 1.9], "RPBE": [0.87, 1.13, -1.7, 0.3, 1.6], "bonds_at_the_saddle": "H–H 1.14 Å, H–Cl 1.49 Å", "log10_prefactor": 10.2}]}, "the_precursor_alone": {"about": "One dose and purge of the precursor on the clean face at 400 °C, in rev-vdW-DF2's simulation.", "gases_given_off_less_taken_up_per_nm2": {"Cl2(g)": 55000, "RhCl3(g)": -16000, "[RhCl3]2(g)": -10000, "SiCl4(g)": 6.7, "Cl(g)": 0.13}, "left_on_each_nm2": {"Cl*": 9.2, "SiCl3*": 0.24, "Rh*": 0.094}, "doubt": "For its gases to leave at 400 °C, the model's crowding has to weaken their binding: Cl2's by at least 2.2 eV. On a real face they may stay, or react in another way.", "one_of_its_routes": "RhCl3(g) → Rh(s) + 3/2 Cl2(g)", "steps": [{"step": "RhCl3(g) → RhCl3*", "rev-vdW-DF2": [-4.79, 0.0, 0.6, 2.3, 3.3], "r²SCAN+rVV10": [-4.97, 0.0, 0.4, 2.1, 3.2], "optB88-vdW": [-4.83, 0.0, 0.7, 2.3, 3.3], "RPBE": [-3.38, 0.0, 3.7, 3.7, 3.7]}, {"step": "RhCl3* → RhCl2* + Cl*, with no saddle by assumption", "values": "as above"}, {"step": "RhCl2* → RhCl* + Cl*", "values": "as above"}, {"step": "RhCl* → Rh* + Cl*", "values": "as above"}, {"step": "2 Cl* → Cl2(g)", "times": "3/2", "note": "No minimum was found for Cl2*, whose pieces stand for it.", "rev-vdW-DF2": [4.43, 4.43, -31.4, -23.3, -17.6], "r²SCAN+rVV10": [4.84, 4.84, -35.8, -26.9, -20.7], "optB88-vdW": [4.54, 4.54, -32.5, -24.2, -18.4], "RPBE": [4.0, 4.0, -26.8, -19.5, -14.4], "log10_prefactor": 15.7}, {"step": "Rh* → Rh(s)", "values": "as above"}]}, "by_thermodynamics": {"about": "Each reactant's most favourable overall reaction by itself or with the film, whatever its rate, among the calculated solids and this network's gases, by rev-vdW-DF2's free energy at 300 °C.", "RhCl3": {"reaction": "27/4 RhSi(s) + [RhCl3]2(g) → 7/4 Rh5Si3(s) + 3/2 SiCl4(g)", "electronic energy, and free energy at 200, 300 and 400 °C with each gas at 1 bar, in eV": {"rev-vdW-DF2": [-7.29, -7.53, -7.58, -7.62], "r²SCAN+rVV10": [-7.41, -7.65, -7.7, -7.74], "optB88-vdW": [-7.13, -7.37, -7.42, -7.46], "RPBE": [-6.87, -7.11, -7.16, -7.2]}, "agreement": "The functionals agree on the sign at 300 °C, where they differ by up to 0.54 eV, or 7% of its mean size."}, "SiCl4": "none", "H2": "none"}, "decomposition_in_the_gas": {"method": "Single points in Gaussian bases in our DFT code, on PBE0-D3(BJ) structures, for the single steps that a search with the learned potential OrbMol-v2 found likeliest. Saddles have transition-state theory's rates, and bonds that break without one a ceiling, from rejoining at every collision. The rates are for 10 Pa of the vapour in 100 Pa of N2, and are forward ones alone, so less is lost where the products rejoin. Surfaces, chains and routes of several steps aren't counted, and can be far faster. Against 5 measured rates of silanes' and aluminium alkyls' eliminations at high pressure, the rates were off by a mean factor of 18.1 in ωB97M-V, 19.8 in PBE0-D3(BJ) and 86.0 in r²SCAN-D4. As free-energy barriers, in ωB97M-V, 8 differences between them of over 0.2 eV (0.68 on average) were 29% off, and 100% had the right sign. So ωB97M-V missed our pass mark (tenfold, with differences under 50% off and 85% right in sign). No transition metal's rate was checked, nor the slowing at low pressure. These rates aren't in the simulation.", "RhCl3": {"fastest_at_400_°C": "RhCl3 → RhCl2 + Cl", "doubts": ["These are the rates of the route through single RhCl3 alone, and neither the vapour's rate nor a ceiling on it: at 300 °C it's mostly oligomers, which may decompose far faster by themselves.", "Some of these results are doubtful; see the notes after them."], "log10 of the calculated channels' forward rate per second at 200, 300 and 400 °C": {"ωB97M-V": [-12.2, -7.0, -3.5], "PBE0-D3(BJ)": [-12.3, -7.2, -3.6], "r²SCAN-D4": [-15.4, -9.7, -5.8], "ωB97M(2)": [-15.4, -9.7, -5.7], "CCSD(T)": [-13.5, -8.1, -4.4]}, "notes_on_the_results": {"doubts": ["The splitting of Rh2Cl6 isn't counted as decomposition. In ωB97M-V, under 0.1% of the formula units in 10 Pa are single RhCl3 at 100 °C, and 17.1% at 400 °C. The total lacks their reactions with each other, and the oligomers' own channels.", "The fastest channel, RhCl3 → RhCl2 + Cl, needs a change of spin, so its real rate may be lower by many powers of ten."]}}, "SiCl4": {"fastest_at_400_°C": "SiCl4 → SiCl3 + Cl", "log10 of a ceiling on the calculated channels' forward rate per second at 200, 300 and 400 °C": {"ωB97M-V": [-33.7, -25.2, -19.3], "PBE0-D3(BJ)": [-31.8, -23.6, -18.0], "r²SCAN-D4": [-31.6, -23.5, -17.9], "ωB97M(2)": [-33.3, -24.9, -19.1], "CCSD(T)": [-32.7, -24.4, -18.6]}}, "H2": {"fastest_at_400_°C": "H2 → 2 H", "log10 of a ceiling on the calculated channels' forward rate per second at 200, 300 and 400 °C": {"ωB97M-V": [-39.8, -31.6, -25.8], "PBE0-D3(BJ)": [-38.0, -30.1, -24.5], "r²SCAN-D4": [-39.4, -31.3, -25.6], "ωB97M(2)": [-39.8, -31.6, -25.8], "CCSD(T)": [-40.2, -31.9, -26.1]}}}}, "simulated_growth": {"about": "Simulated every 25 °C. Growth is the metal's atoms a nm² in the last cycle, and counts from 0.15. It's unlimited, as in chemical vapour deposition, if it's over 30 or if a dose of the precursor by itself still deposits over a quarter as much after 200 to 1,900 s of it, on the shared steps, which lack any traps or routes that this cycle's add. That deposit may then still be changing, by tenfold or more. What one reactant deposits otherwise is named at about that share, and etching is a net loss of the metal. Such rates assume an endless supply of gas. Self-limited growth needn't be saturated, since the cycle may clear the residues that stop a reactant by itself. A window is where growth is self-limited, the metal's share of the deposit is within 9 at.% of the film's, the precursor doesn't go on depositing with its residues, and no foreign solid is named. One is named only if it's favoured at the end of every dose (in unlimited growth, of the precursor's), among the elements and the incomplete set of compounds, nearly all binary, that were calculated. The face also has to hold over one atom a nm² of each of its foreign elements, even if only in whole ligands, so a solid may be favoured within a window too. Of several, the one that gains most for each of its atoms is named, though another may be more stable. All four functionals put every checked deposition from a halide, a carbonyl or RuO4 too far uphill, by about half of its enthalpy's mean size, so a lack of growth, or etching, may be false even where they agree.", "doubt": "Any metal from the precursor by itself grows at this compound face's rates, though it would soon cover the face, so such growth may be false. In rev-vdW-DF2, if it is as volatile as RhI3, RhCl3's dose is over 10,000 times its vapour pressure at 50 to 575 °C, so it would probably just condense there. The model doesn't let it, so any growth there may be false. Near or below the simulated amounts of Cl*, DFT's layers rebuild the face or react, so their saturation is unsure, and a real face may go on reacting.", "rev-vdW-DF2": {"°C": [100, 150, 200, 250, 300, 350, 400], "Rh in a cycle": [0.48, 1.9, 18, 210, 1700, 9300, 37000], "Si in a cycle": [0, 0, 0, 0, 0, 0, 0], "Rh from the precursor alone": [0.013, 0.68, 16, 200, 1700, 9300, 37000], "at_75_°C_where_the_cycles_give_no_growth": {"left_on_each_nm2": {"Cl*": 9.8, "SiCl3*": 1.3}, "most_limiting_step": "Cl* + H* → HCl*, in the dose and purge of H2. Its barrier on the bare face is 1.39 eV. Made ten times faster both ways, it raises the growth a few cycles later from 0.1 to 0.75, the most of 3 tried that pile up no residue. Over the last 20 of 200 more cycles the mean growth is 0.75 with that haste, and 0.1 without."}}, "r²SCAN+rVV10": {"°C": [100, 150, 200, 250, 300, 350, 400], "Rh in a cycle": [0.056, 0.84, 1.6, 3.8, 28, 210, 1200], "Si in a cycle": [0, 0, 0, 0, 0, 0, 0], "Rh from the precursor alone": [0, 0, 0.097, 2.1, 26, 210, 1200], "at_100_°C_where_the_cycles_give_no_growth": {"left_on_each_nm2": {"Cl*": 9.9, "SiCl3*": 1.2}, "most_limiting_step": "Cl* + H* → HCl*, in the dose and purge of H2. Its barrier on the bare face is 1.57 eV. Made ten times faster both ways, it raises the growth a few cycles later from 0.056 to 0.4, the most of 3 tried that pile up no residue. Over the last 20 of 200 more cycles the mean growth is 0.4 with that haste, and 0.056 without."}}, "optB88-vdW": {"°C": [100, 150, 200, 250, 300, 350, 400], "Rh in a cycle": [0.08, 1.1, 7.0, 78, 690, 4300, 18000], "Si in a cycle": [0, 0, 0, 0, 0, 0, 0], "Rh from the precursor alone": [0, 0.2, 5.3, 77, 690, 4300, 18000], "at_100_°C_where_the_cycles_give_no_growth": {"left_on_each_nm2": {"Cl*": 9.9, "SiCl3*": 0.97}, "most_limiting_step": "Cl* + H* → HCl*, in the dose and purge of H2. Its barrier on the bare face is 1.49 eV. Made ten times faster both ways, it raises the growth a few cycles later from 0.08 to 0.57, the most of 4 tried that pile up no residue. Over the last 20 of 200 more cycles the mean growth is 0.57 with that haste, and 0.08 without."}}, "RPBE": {"outcomes": {"50 °C": "self-limited growth, off the film's composition", "75 to 650 °C": "unlimited growth, off the film's composition"}, "°C": [100, 150, 200, 250, 300, 350, 400], "Rh in a cycle": [4.5, 90, 830, 3700, 10000, 19000, 28000], "Si in a cycle": [0, 0, 0, 0, 0, 0, 0], "Rh from the precursor alone": [3.7, 89, 830, 3700, 10000, 19000, 28000]}, "rev-vdW-DF2, if every adsorbate crowds every other": {"50 to 125 °C": "no growth of RhSi", "150 to 650 °C": "unlimited growth, off the film's composition"}, "rev-vdW-DF2, if a metal atom can join or leave the film with one halogen, as at a kink": {"50 to 75 °C": "no growth of RhSi", "100 to 650 °C": "unlimited growth, off the film's composition"}}, "one_simulated_cycle": {"about": "Cycle 100 of rev-vdW-DF2's simulation at 125 °C, on each nm². Only the largest amounts are given.", "doses": [{"dose": "RhCl3", "gases_given_off_less_taken_up": {"[RhCl3]2(g)": -0.5, "Cl2(g)": 0.15}, "left_after_its_purge": {"Cl*": 10, "SiCl3*": 0.19}, "change_in_solids": {"Rh(s)": 1.0}}, {"dose": "SiCl4", "gases_given_off_less_taken_up": {}, "left_after_its_purge": {"Cl*": 10, "SiCl3*": 0.19}, "change_in_solids": {}}, {"dose": "H2", "gases_given_off_less_taken_up": {"HCl(g)": 2.7, "H2(g)": -1.4}, "left_after_its_purge": {"Cl*": 7.5, "SiCl3*": 0.13, "SiCl2*": 0.053}, "change_in_solids": {}}]}, "simulated_window_up_to_400_°C": {"rev-vdW-DF2": "none", "r²SCAN+rVV10": "none", "optB88-vdW": "none", "RPBE": "none", "agreement": "No functional has one.", "rev-vdW-DF2, if every adsorbate crowds every other": "none", "rev-vdW-DF2, if a metal atom can join or leave the film with one halogen, as at a kink": "none", "self-limited growth, without the window's other conditions": {"rev-vdW-DF2": "100 to 125 °C", "r²SCAN+rVV10": "125 to 225 °C", "optB88-vdW": "125 to 150 °C", "RPBE": "50 °C"}}}